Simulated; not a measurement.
{"formula": "C12H13N3O", "space_group": "P-1", "property": "band gap", "method": {"name": "HSE06, without phonons or spin–orbit coupling, but for the values that name the coupling", "program": "dft", "known_error": ""}, "notes": ["HSE06's band edges were sought on its k-mesh, at points where the ground state's bands lie at or near their edges, and where its own levels pointed to a narrower gap. So a place that symmetry doesn't fix is usually taken from those bands, and is only rough.", "Coordinates of k are in the reciprocal axes of the conventional cell."], "structure": {"cell": {"a": 6.671, "b": 9.287, "c": 9.562, "alpha": 113.83, "beta": 105.97, "gamma": 90.15}, "sites": [["C", "2i", 0.054, 0.3275, 0.0806], ["C", "2i", 0.058, 0.0287, 0.3194], ["C", "2i", 0.0442, 0.7179, 0.535], ["C", "2i", 0.0617, 0.7686, 0.0938], ["C", "2i", 0.0812, 0.857, 0.6744], ["C", "2i", 0.1315, 0.302, 0.5938], ["C", "2i", 0.199, 0.0436, 0.9133], ["C", "2i", 0.2308, 0.0457, 0.4466], ["C", "2i", 0.2668, 0.1865, 0.5854], ["C", "2i", 0.2865, 0.3066, 0.1286], ["C", "2i", 0.3787, 0.3808, 0.3097], ["C", "2i", 0.4086, 0.3812, 0.0558], ["H", "2i", 0.0381, 0.4523, 0.1091], ["H", "2i", 0.0279, 0.7097, 0.8521], ["H", "2i", 0.1645, 0.4108, 0.7028], ["H", "2i", 0.1462, 0.6262, 0.5268], ["H", "2i", 0.2943, 0.3296, 0.3651], ["H", "2i", 0.3313, 0.9535, 0.4384], ["H", "2i", 0.343, 0.331, 0.9254], ["H", "2i", 0.3724, 0.5086, 0.3561], ["H", "2i", 0.4036, 0.2058, 0.6867], ["H", "2i", 0.4019, 0.5086, 0.103], ["H", "2i", 0.4509, 0.1093, 0.1092], ["H", "2i", 0.4277, 0.6413, 0.9162], ["H", "2i", 0.4568, 0.638, 0.6573], ["O", "2i", 0.2167, 0.7334, 0.1691], ["N", "2i", 0.0199, 0.0923, 0.8359], ["N", "2i", 0.2411, 0.9059, 0.8201], ["N", "2i", 0.3021, 0.1345, 0.0681]], "relaxed_in": "r²SCAN+rVV10", "starting_structure": "a measured one from the Crystallography Open Database"}, "values": {"band_gap_eV": 3.93, "gap_type": "indirect", "valence_top_at": "zone-boundary point k = (0.5, 0.5, −0.5)", "conduction_bottom_at": "zone-boundary point k = (0.5, 0, 0)", "least_direct_gap_eV": 3.97, "least_direct_gap_at": "near k = (0.43, −0.4, 0.32)", "band_gap_with_spin_orbit_eV": 3.94}, "ground_state": {"method": "r²SCAN+rVV10", "program": "dft", "energy_above_hull_meV_per_atom": 144, "band_gap_eV": 3.13, "magnetic_order": "none"}, "notes_on_the_results": {"notes": ["The gap with spin–orbit coupling is HSE06's, plus the 0.01 eV that the coupling adds to the gap in r²SCAN on this structure.", "The remaining notes are on the crystal's structure and ground state.", "Its volume ends 7% smaller than in the measured structure from which it began. The calculation leaves out thermal and zero-point expansion."]}, "run_times": {"this_property": ["HSE06 single point with band energies (58 atoms, 12 k-points, bands at 9 k-points): 25 s on 16 vCPUs (AMD EPYC).", "r²SCAN single point, 2 runs (58 atoms): 5 s (24 k-points) and 15 s (80 k-points) on 16 vCPUs (AMD EPYC).", "r²SCAN single point with band energies, 2 runs (58 atoms, 24 k-points): 13 s (bands at 83 k-points) and 19 s (bands at 85 k-points) on 16 vCPUs (AMD EPYC).", "r²SCAN+SOC single point with band energies (58 atoms, 24 k-points, with a search for the band edges over many further k-points): 29 s on 16 vCPUs (AMD EPYC).", "Together these used 28 vCPU-minutes.", "Of these, the runs added for a study of the band edges with spin–orbit coupling (methods run: r²SCAN, r²SCAN+SOC) used 22 vCPU-minutes.", "A calculation may also rest on runs that weren't added for it."]}}